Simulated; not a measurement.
{"formula": "AuInSnSe3", "space_group": "Cmcm", "property": "infrared spectrum", "method": {"name": "r²SCAN+rVV10, from the harmonic vibrations at Γ and the Born charges, with the response to a field in r²SCAN", "program": "dft", "known_error": "In our tests of r²SCAN on 200 measured infrared and Raman lines of 41 crystals, half of the frequencies were within 1.6% and nine in ten within 7%, soft ones worst, but no intensity was compared with a measurement."}, "notes": ["By symmetry, the optical modes are 5Ag + 4B1g + B2g + 5B3g, seen in Raman spectra alone; 6B1u + 6B2u + 4B3u, seen in infrared spectra alone; and 2Au, seen in neither.", "Only a few kinds of bond are examined in naming a mode's motion, so it may also stretch others.", "The lines are at their harmonic, transverse frequencies. Stability away from Γ wasn't calculated. Intensities are areas, averaged over directions and for a mole of the formula as it's written. A relative one has the largest as 100, and is null where symmetry forbids the line. Brackets give the direction of the field that is absorbed. Only the main shares of the kinetic energy are given.", "The values leave out spin–orbit coupling."], "caution": "Some of these results are doubtful; see the notes after them.", "values": {"infrared_active_lines": 16, "strongest_line_cm-1": 161, "its_intensity_km_per_mol": 390, "total_intensity_km_per_mol": 1762, "highest_polar_longitudinal_frequency_cm-1": 231, "lines": [{"frequency_cm-1": 18, "symmetry": "B1u (∥ c)", "relative_intensity": 18, "raman_active": false, "kinetic_energy": "Sn 38%, In 30%, Se 27%"}, {"frequency_cm-1": 31, "symmetry": "Au", "relative_intensity": null, "raman_active": false, "kinetic_energy": "Se 52%, In 48%"}, {"frequency_cm-1": 42, "symmetry": "B3u (∥ a)", "relative_intensity": 0, "raman_active": false, "kinetic_energy": "In 34%, Se 29%, Au 28%"}, {"frequency_cm-1": 42, "symmetry": "B1g", "relative_intensity": null, "raman_active": true, "kinetic_energy": "Au 67%, Sn 21%"}, {"frequency_cm-1": 45, "symmetry": "B3g", "relative_intensity": null, "raman_active": true, "kinetic_energy": "Sn 61%, Au 25%"}, {"frequency_cm-1": 49, "symmetry": "Ag", "relative_intensity": null, "raman_active": true, "kinetic_energy": "Au 73%, Sn 18%"}, {"frequency_cm-1": 59, "symmetry": "B1u (∥ c)", "relative_intensity": 0, "raman_active": false, "kinetic_energy": "In 52%, Sn 22%, Se 21%"}, {"frequency_cm-1": 67, "symmetry": "B1g", "relative_intensity": null, "raman_active": true, "kinetic_energy": "Sn 41%, Au 33%, Se 26%"}, {"frequency_cm-1": 71, "symmetry": "B2u (∥ b)", "relative_intensity": 0, "raman_active": false, "kinetic_energy": "Au 65%, Se 19%, In 16%"}, {"frequency_cm-1": 71, "symmetry": "B3u (∥ a)", "relative_intensity": 0, "raman_active": false, "kinetic_energy": "Au 42%, Sn 36%, Se 21%"}, {"frequency_cm-1": 75, "symmetry": "B3g", "relative_intensity": null, "raman_active": true, "kinetic_energy": "Au 40%, Sn 37%, Se 23%"}, {"frequency_cm-1": 85, "symmetry": "B1u (∥ c)", "relative_intensity": 56, "raman_active": false, "kinetic_energy": "Se 37%, In 25%, Sn 21%"}, {"frequency_cm-1": 86, "symmetry": "B2u (∥ b)", "relative_intensity": 2, "raman_active": false, "kinetic_energy": "In 34%, Se 33%, Sn 30%"}, {"frequency_cm-1": 90, "symmetry": "Ag", "relative_intensity": null, "raman_active": true, "kinetic_energy": "Sn 40%, Se 34%, Au 26%"}, {"frequency_cm-1": 100, "symmetry": "B2g", "relative_intensity": null, "raman_active": true, "kinetic_energy": "Se 100%"}, {"frequency_cm-1": 105, "symmetry": "B1g", "relative_intensity": null, "raman_active": true, "kinetic_energy": "Se 89%"}, {"frequency_cm-1": 123, "symmetry": "B3u (∥ a)", "relative_intensity": 82, "raman_active": false, "kinetic_energy": "Se 61%, Sn 38%"}, {"frequency_cm-1": 126, "symmetry": "B1g", "relative_intensity": null, "raman_active": true, "kinetic_energy": "Se 73%, Sn 27%"}, {"frequency_cm-1": 131, "symmetry": "B2u (∥ b)", "relative_intensity": 5, "raman_active": false, "kinetic_energy": "In 71%, Se 21%"}, {"frequency_cm-1": 145, "symmetry": "B3g", "relative_intensity": null, "raman_active": true, "kinetic_energy": "Se 99%"}, {"frequency_cm-1": 145, "symmetry": "Ag", "relative_intensity": null, "raman_active": true, "kinetic_energy": "Se 85%"}, {"frequency_cm-1": 150, "symmetry": "Au", "relative_intensity": null, "raman_active": false, "kinetic_energy": "In 52%, Se 48%"}, {"frequency_cm-1": 155, "symmetry": "B3u (∥ a)", "relative_intensity": 51, "raman_active": false, "kinetic_energy": "Se 53%, In 47%"}, {"frequency_cm-1": 161, "symmetry": "B2u (∥ b)", "relative_intensity": 100, "raman_active": false, "kinetic_energy": "Se 56%, Sn 26%, In 18%"}, {"frequency_cm-1": 166, "symmetry": "B3g", "relative_intensity": null, "raman_active": true, "kinetic_energy": "Se 92%"}, {"frequency_cm-1": 167, "symmetry": "B1u (∥ c)", "relative_intensity": 80, "raman_active": false, "kinetic_energy": "Se 59%, In 24%, Au 17%"}, {"frequency_cm-1": 172, "symmetry": "Ag", "relative_intensity": null, "raman_active": true, "kinetic_energy": "Se 76%, Sn 24%"}, {"frequency_cm-1": 173, "symmetry": "B1u (∥ c)", "relative_intensity": 16, "raman_active": false, "kinetic_energy": "Se 50%, In 49%"}, {"frequency_cm-1": 185, "symmetry": "B2u (∥ b)", "relative_intensity": 5, "raman_active": false, "kinetic_energy": "Se 44%, In 38%, Sn 18%"}, {"frequency_cm-1": 203, "symmetry": "Ag", "relative_intensity": null, "raman_active": true, "kinetic_energy": "Se 96%", "motion": "stretches Au–Se"}, {"frequency_cm-1": 207, "symmetry": "B2u (∥ b)", "relative_intensity": 4, "raman_active": false, "kinetic_energy": "Se 93%", "motion": "stretches Au–Se"}, {"frequency_cm-1": 219, "symmetry": "B1u (∥ c)", "relative_intensity": 33, "raman_active": false, "kinetic_energy": "Se 72%, Au 25%", "motion": "stretches Au–Se"}, {"frequency_cm-1": 224, "symmetry": "B3g", "relative_intensity": null, "raman_active": true, "kinetic_energy": "Se 72%, Au 28%", "motion": "stretches Au–Se"}]}, "structure": {"cell": {"a": 3.977, "b": 14.093, "c": 10.732}, "sites": [["Au", "4c", 0, 0.339, 0.25], ["In", "4a", 0, 0, 0], ["Sn", "4c", 0, 0.6898, 0.25], ["Se", "4c", 0, 0.0508, 0.25], ["Se", "8f", 0, 0.3671, 0.0232]], "relaxed_in": "r²SCAN+rVV10", "starting_structure": "a calculated one from the Open Quantum Materials Database"}, "ground_state": {"method": "r²SCAN+rVV10", "program": "dft", "energy_above_hull_meV_per_atom": 29, "magnetic_order": "none"}, "notes_on_the_results": {"notes": ["The second strongest line, at 123 cm⁻¹, is 82% as strong as the strongest, so a small error could make them change places.", "The Born charges, as means over directions and each element's atoms, are 0.72 for Au, 3.97 for In, 3.78 for Sn and −2.83 for Se. A line's dipole needn't follow from the mean Born charges, since their principal values run from −0.03 to 2.10 for Au, from 2.88 to 4.98 for In, from 3.10 to 4.56 for Sn and from −3.73 to −1.95 for Se.", "The polar mode at 18 cm⁻¹ is so soft that a small error in the forces would move it far.", "The lowest vibration at Γ, at 18 cm⁻¹, is too near zero to tell whether the crystal would distort.", "The remaining notes are on the crystal's structure and ground state.", "In r²SCAN+rVV10, a gap as narrow as this crystal's is often half the real one, or less."]}, "run_times": {"this_property": ["r²SCAN+rVV10 finite-difference Γ-point phonons with their ground state, 2 runs (12 atoms): 2.5 min (144 k-points) and 10 min (600 k-points) on 16 vCPUs.", "r²SCAN DFPT permittivity and Born charges with their ground state (12 atoms, 144 k-points, further k-points of its own for the field's response): 1.7 min on 16 vCPUs (Intel Xeon).", "Together these used 3.9 vCPU-hours."]}}